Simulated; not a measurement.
{"material": "amorphous TeO₂", "defect": "Ti in place of Te", "method": "These results are calculated by density functional theory, in the hybrid HSE06 unless a key names another functional. The film is modelled by 6 periodic cells, with no surface, which were chosen from 8 for a low energy and a wide gap. First the learned potential PET-MAD-S 1.6 quenched them from the melt at about 50 K/ps, with springs to keep hot anions from pairing. r²SCAN then aged each by keeping whichever of over 100 local disturbances lowered it, and r²SCAN+rVV10 relaxed it to zero stress. Plain r²SCAN then relaxed its atoms once more. Each site is a random Te atom of a cell. The film only relaxes about the defect, and isn't melted or annealed with it, so an impurity that was there during growth may be bonded otherwise. Our plane-wave PAW DFT code relaxed each charge at fixed volume and spin, first in r²SCAN (500 eV) from distorted starts and from the neighbouring charges' structures, and then in HSE06 (450 eV) from the best of those, at Γ. Spin–orbit coupling and zero-point motion are left out. Charged cells have Kumagai and Oba's correction, and vertical levels that of Gake et al., both in our own code, with the film's dielectric constants from perturbation theory in r²SCAN, at Γ in one to three of its cells.", "known_error": "In our tests, mostly on vacancies, H and main-group guests in oxides and nitrides, a site's thermodynamic level in HSE06 moved by 0.05 eV in VASP at the same structures (root mean square), by 0.2 in a cell four times as large, and by 0.2 with 60% more starts, which moved a mean of six sites by 0.1. Most hardly moved, and a few by 1 eV or more. Those starts moved HSE06's vertical levels by 0.4 eV, and formation energies in both HSE06 and r²SCAN by 0.2, apart from two sites in Si₃N₄. Where we compared them, HSE06's gaps of such cells lay from about 1.5 eV under measured ones (SiO₂ and AlN) to about 1 over (Nb₂O₅), so whether a level near an edge is in a real film's gap isn't settled.", "check_against_measurements": "In HSE06, eleven vertical levels in amorphous oxides were 0.9 eV from measured absorption, photoemission and detrapping energies (root mean square), which misses our bar of 0.6, though an absorption also has the attraction that these leave out. The error in a change was 1.2 eV, against 2.1 for predicting none. HSE06's thermodynamic levels in two silicate glasses failed against redox potentials in melts: under 80% of pairs were in order, and changes were worse than predicting none. A melt compensates each charge and these cells don't, and the errors follow the defect's charge, by about 1 eV for each unit.", "definitions": "A level is the Fermi level at which two relaxed charges are equal in energy, whatever barrier lies between them. A vertical level keeps the atoms of its first charge, and has no attraction between electron and hole. Each method's edges are its own highest filled and lowest empty levels of the same cell with nothing added. They can be tail states, and they and the film's own traps can lie on the miscoordinated atoms that a fast quench leaves. U is the level at which a charge gains an electron less that at which it loses one. It is given only at sites where every carrier is on or beside the defect, and the spin on the Ti changes in both steps with no bond between anions made or broken, so its mean needn't be the difference of the mean levels. A carrier counts as spread if under about half of it lies in a sphere of 15 atoms' volume. So small a cell can't hold a shallow, hydrogen-like state. A state with no unpaired electron is spin-restricted. Each method has its own state of each charge, which is the lowest that it found, except that one with a spread carrier has to be 0.7 eV lower to count, and one with a carrier trapped elsewhere 0.5 eV. Charges that weren't tried can be lower, as the film itself can trap further carriers. A bond is any contact within 0.45 Å of the covalent radii's sum that no third atom bridges at over 80°. Formation energies have the Fermi level at the method's own valence edge, and exchange atoms with ω-Ti and trigonal Te. They leave out what the glass itself gained, where undoing the defect shows a gain. If the Ti held all the change, its formal valence would be the charge plus 4. An atom's spin or share is that in its Voronoi cell.", "charges_tried": ["+1", "0", "−1", "−2"], "site": "3 of 6", "place_angstrom": [10.57, 11.31, 7.82], "bonds_of_the_Te_that_was_there_in_r2scan": "O at 1.84, O at 1.90, O at 2.12, O at 2.17 Å", "the_host_cells_atoms_by_number_of_bonds_in_r2scan": {"O": {"1": 4, "2": 59, "3": 5}, "Te": {"3": 6, "4": 21, "5": 7}}, "structure_before_relaxing_made_from_the_r2scan_host": {"lattice_angstrom": [[11.689, 0.413, 0.108], [0.408, 12.159, -0.186], [0.103, -0.189, 11.283]], "positions_angstrom": {"O1": [3.26, 4.94, 6.33], "O2": [4.18, 8.96, 10.59], "O3": [10.74, 4.18, 10.02], "O4": [5.55, 7.62, 1.23], "O5": [5.64, 3.93, 7.05], "O6": [0.35, 11.66, 9.03], "O7": [6.47, 4.13, 11.32], "O8": [8.82, 3.0, 3.57], "O9": [9.01, 12.42, 3.95], "O10": [1.46, 7.11, 0.15], "O11": [7.77, 5.45, 6.95], "O12": [10.88, 8.06, 4.29], "O13": [7.81, 9.71, 9.44], "O14": [1.95, 4.43, 10.61], "O15": [10.85, 7.01, 6.99], "O16": [8.89, 3.19, 0.95], "O17": [8.99, 0.51, 8.38], "O18": [0.44, 1.87, 5.2], "O19": [8.43, 5.95, 0.67], "O20": [6.99, 1.53, 10.5], "O21": [9.34, 10.75, 6.12], "O22": [8.94, 6.04, 4.64], "O23": [3.32, 7.07, 8.17], "O24": [5.22, 1.36, 7.02], "O25": [9.99, 0.0, 0.33], "O26": [1.69, 9.09, 3.88], "O27": [10.62, 7.76, 0.66], "O28": [4.15, 11.23, 5.41], "O29": [8.18, 9.56, 4.22], "O30": [6.61, 2.47, 1.99], "O31": [1.73, 1.72, 9.94], "O32": [3.09, 8.32, 1.69], "O33": [6.19, 5.41, 9.15], "O34": [1.6, 1.04, 2.68], "O35": [4.72, 3.92, 3.41], "O36": [8.31, 3.49, 9.14], "O37": [-0.43, -0.4, 6.59], "O38": [5.25, 12.32, 0.53], "O39": [4.53, 6.67, 3.9], "O40": [9.64, 10.31, 2.04], "O41": [8.12, 8.68, 0.53], "O42": [9.12, 7.38, 9.28], "O43": [6.41, 10.2, 6.38], "O44": [9.87, 3.98, 5.93], "O45": [3.16, 2.78, 8.02], "O46": [11.67, 6.57, 9.51], "O47": [6.04, 2.11, 4.54], "O48": [1.32, 6.47, 2.78], "O49": [2.12, 3.72, 2.27], "O50": [3.59, 11.19, 2.5], "O51": [4.33, 10.13, 8.07], "O52": [3.75, 5.55, 1.47], "O53": [4.48, 1.19, 9.74], "O54": [6.17, 12.07, 3.06], "O55": [6.7, 7.77, 7.94], "O56": [3.46, 1.34, 4.48], "O57": [1.02, 9.96, -0.29], "O58": [2.28, 9.59, 6.5], "O59": [5.37, 9.34, 3.53], "O60": [10.89, 2.61, 7.91], "O61": [13.44, 7.4, 5.84], "O62": [10.43, 5.86, 2.52], "O63": [10.73, 1.4, 2.59], "O64": [6.58, 7.69, 5.28], "O65": [7.82, 2.35, 6.4], "O66": [0.48, 2.58, 0.81], "O67": [7.73, 11.53, 0.38], "O68": [3.0, 11.38, 9.91], "Te69": [7.51, 4.32, 1.57], "Te70": [2.09, 5.96, 7.38], "Te71": [4.98, 1.97, 2.93], "Te72": [4.38, 9.57, 6.23], "Te73": [6.7, 0.92, 5.91], "Te74": [9.26, 10.42, 0.15], "Te75": [0.16, 5.71, -0.1], "Te76": [0.6, 11.78, -0.38], "Te77": [10.84, 6.19, 4.36], "Te78": [8.11, 4.29, 5.34], "Te79": [9.74, 10.68, 4.1], "Te80": [9.13, 7.36, 1.74], "Te81": [5.95, 5.99, 7.35], "Te82": [7.79, 8.96, 6.11], "Te83": [2.77, 12.04, 4.05], "Te84": [2.89, 9.55, 9.37], "Te85": [10.13, 6.02, 8.36], "Te86": [2.26, 3.03, 0.23], "Te87": [6.46, 3.32, 9.58], "Te88": [9.98, 2.54, 9.64], "Te89": [4.12, 3.04, 6.4], "Te90": [8.81, 1.54, 2.38], "Te91": [10.5, 1.92, 6.14], "Te92": [3.95, 7.2, 0.35], "Te93": [7.35, 7.98, 9.83], "Te94": [6.05, 7.59, 3.32], "Te95": [1.2, 8.15, 1.98], "Te96": [6.43, 12.06, 10.26], "Te97": [5.39, 10.77, 1.97], "Te98": [0.35, 2.43, 2.8], "Te99": [0.9, 8.7, 5.53], "Te100": [2.93, 0.85, 8.75], "Te101": [3.2, 5.15, 3.25], "Ti102": [10.57, 11.31, 7.82]}}, "gap_in_hse06_ev": 3.94, "gap_in_r2scan_ev": 3.1, "levels": [{"charges": "+1/0", "above_valence_edge_in_hse06_ev": 0.82, "below_conduction_edge_in_hse06_ev": 3.13, "above_valence_edge_in_r2scan_ev": 0.35, "notes_on_hse06": ["Here a carrier lies mainly on the film's atoms beyond the defect's first neighbours at charge +1, in a trap that the film has anyway or that the defect made."]}, {"charges": "0/−1", "above_valence_edge_in_hse06_ev": 3.06, "below_conduction_edge_in_hse06_ev": 0.88, "above_valence_edge_in_r2scan_ev": 2.77}, {"charges": "−1/−2", "above_valence_edge_in_hse06_ev": 2.89, "below_conduction_edge_in_hse06_ev": 1.05, "above_valence_edge_in_r2scan_ev": 2.08}, {"charges": "0/−2", "above_valence_edge_in_hse06_ev": 2.97, "below_conduction_edge_in_hse06_ev": 0.97, "above_valence_edge_in_r2scan_ev": 2.43}], "vertical_levels": [{"from_charge": "−1", "to_charge": "0", "above_valence_edge_in_hse06_ev": 1.59, "below_conduction_edge_in_hse06_ev": 2.36}, {"from_charge": "−2", "to_charge": "−1", "above_valence_edge_in_hse06_ev": 0.96, "below_conduction_edge_in_hse06_ev": 2.99}], "u_by_charge_in_hse06_ev": {"−1": -0.17}, "gained_by_the_glass_itself_in_r2scan_ev": 0.09, "states_in_hse06": [{"charge": "+1", "unpaired_electrons": 1, "carriers": "some trapped elsewhere in the film", "lowest_of_the_charges_tried_at_fermi_levels": "below 0.82 eV", "formation_energy_in_r2scan_ev": -6.99, "correction_included_in_hse06_ev": 0.0, "bonds_of_the_added_Ti": "O at 1.78, O at 1.89, O at 1.92, O at 1.92, O at 2.00 Å", "atoms_with_most_spin": [{"atom": "Te74", "spin": 0.29, "from_the_added_atom_angstrom": 3.2, "bonds": "O at 1.85, O at 1.91, O at 1.98, O at 2.00, O at 2.15 Å"}, {"atom": "O25", "spin": 0.23, "from_the_added_atom_angstrom": 3.7, "bonds": "Te at 1.97, Te at 1.98 Å"}, {"atom": "O41", "spin": 0.17, "from_the_added_atom_angstrom": 4.9, "bonds": "Te at 1.94, Te at 2.15, Te at 2.26 Å"}, {"atom": "O13", "spin": 0.12, "from_the_added_atom_angstrom": 3.6, "bonds": "Te at 1.92, Te at 2.00 Å"}], "unpaired_electrons_tried_in_either_method": [1], "starts": {"HSE06": 3, "r²SCAN": 18}, "largest_force_ev_per_angstrom": 0.029, "relaxed_positions_of_atoms_that_moved_over_0.15_angstrom": {"O1": [3.18, 4.98, 6.5], "O3": [10.98, 4.71, 8.69], "O6": [0.31, 10.9, 8.85], "O7": [6.62, 4.09, 11.22], "O8": [8.99, 2.61, 3.93], "O9": [8.85, 12.25, 3.92], "O10": [1.28, 6.94, 0.6], "O11": [7.8, 5.58, 6.59], "O12": [10.32, 7.93, 3.72], "O13": [7.76, 9.46, 9.3], "O14": [1.52, 4.46, 10.88], "O15": [10.75, 8.95, 7.95], "O16": [8.96, 3.3, 1.26], "O17": [8.94, -0.75, 9.03], "O18": [-0.01, 1.68, 4.94], "O19": [8.58, 6.04, 0.66], "O21": [9.29, 10.67, 6.27], "O22": [9.13, 5.55, 4.06], "O23": [3.54, 6.99, 8.41], "O24": [5.06, 1.39, 7.06], "O25": [10.03, -0.57, 0.27], "O26": [1.58, 9.63, 3.83], "O27": [10.62, 8.01, 0.95], "O29": [8.15, 9.52, 4.38], "O30": [6.76, 2.51, 2.27], "O31": [1.55, 1.77, 9.81], "O33": [6.42, 5.38, 8.99], "O34": [1.49, 0.88, 2.74], "O36": [8.49, 3.48, 9.12], "O37": [-0.2, -1.62, 6.32], "O40": [9.45, 10.05, 2.27], "O41": [8.21, 8.94, 0.3], "O42": [9.16, 7.06, 9.43], "O43": [6.5, 10.18, 6.58], "O44": [9.62, 3.72, 6.07], "O46": [11.81, 7.12, 9.7], "O48": [1.17, 6.95, 3.29], "O53": [4.3, 1.29, 9.83], "O57": [1.26, 9.82, -0.19], "O58": [2.5, 9.16, 6.48], "O60": [10.64, 2.01, 7.77], "O61": [12.62, 6.91, 7.22], "O62": [11.17, 5.59, 2.2], "O63": [10.6, 1.3, 2.41], "O65": [7.76, 1.81, 6.62], "O66": [0.48, 2.38, 0.85], "O67": [7.69, 11.59, -0.01], "O68": [2.81, 11.33, 9.79], "Te69": [7.64, 4.68, 1.44], "Te70": [2.34, 5.64, 8.08], "Te72": [4.54, 9.54, 6.28], "Te73": [6.44, 0.72, 5.94], "Te74": [9.0, 10.58, -0.84], "Te75": [-0.23, 5.88, 0.07], "Te76": [0.6, 11.51, -0.63], "Te77": [11.17, 6.28, 3.91], "Te78": [8.12, 4.36, 5.09], "Te80": [9.02, 8.23, 1.91], "Te82": [7.88, 8.98, 6.24], "Te85": [10.76, 6.95, 8.15], "Te86": [2.13, 3.1, 0.32], "Te87": [6.64, 3.33, 9.47], "Te88": [10.38, 3.09, 9.27], "Te90": [8.62, 1.59, 2.33], "Te91": [9.99, 1.83, 5.86], "Te93": [7.44, 7.64, 9.82], "Te95": [1.12, 8.38, 1.97], "Te96": [6.22, 12.16, 10.15], "Te98": [0.16, 2.2, 2.83], "Te99": [0.98, 8.95, 5.46], "Te100": [2.83, 0.99, 8.7], "Ti102": [10.68, 10.71, 7.71]}}, {"charge": "0", "unpaired_electrons": 0, "lowest_of_the_charges_tried_at_fermi_levels": "above 0.82 eV and below 2.97 eV", "formation_energy_in_r2scan_ev": -6.63, "bonds_of_the_added_Ti": "O at 1.79, O at 1.85, O at 1.91, O at 1.94, O at 2.03 Å", "unpaired_electrons_tried_in_either_method": [0], "starts": {"HSE06": 1, "r²SCAN": 21}, "largest_force_ev_per_angstrom": 0.027, "relaxed_positions_of_atoms_that_moved_over_0.15_angstrom": {"O1": [3.21, 5.02, 6.51], "O3": [10.94, 4.68, 8.73], "O5": [5.73, 3.96, 6.86], "O6": [0.31, 10.94, 8.82], "O7": [6.6, 4.05, 11.21], "O8": [8.99, 2.6, 3.9], "O9": [8.87, 12.23, 3.86], "O10": [1.25, 6.98, 0.59], "O11": [7.83, 5.58, 6.6], "O12": [10.43, 7.97, 3.85], "O13": [7.7, 9.51, 9.39], "O14": [1.56, 4.48, 10.88], "O15": [10.79, 8.95, 7.93], "O16": [8.99, 3.29, 1.23], "O17": [8.93, -0.8, 8.98], "O18": [0.02, 1.71, 4.94], "O21": [9.31, 10.63, 6.2], "O22": [9.16, 5.58, 4.09], "O23": [3.44, 7.06, 8.41], "O25": [9.96, -0.11, 0.1], "O26": [1.58, 9.61, 3.8], "O27": [10.56, 8.01, 0.85], "O30": [6.78, 2.47, 2.21], "O31": [1.65, 1.81, 9.83], "O32": [2.97, 8.4, 1.75], "O33": [6.37, 5.34, 8.98], "O34": [1.53, 0.93, 2.74], "O36": [8.44, 3.51, 9.05], "O37": [-0.2, -1.6, 6.27], "O40": [9.44, 10.0, 2.2], "O41": [7.95, 8.8, 0.44], "O42": [9.19, 7.17, 9.5], "O43": [6.51, 10.15, 6.52], "O44": [9.63, 3.71, 6.06], "O46": [11.83, 7.11, 9.68], "O48": [1.23, 6.93, 3.28], "O53": [4.41, 1.31, 9.82], "O55": [6.85, 7.65, 7.95], "O57": [1.11, 9.96, -0.13], "O58": [2.51, 9.21, 6.46], "O60": [10.61, 1.99, 7.74], "O61": [12.57, 6.88, 7.19], "O62": [11.14, 5.66, 2.2], "O63": [10.65, 1.3, 2.43], "O65": [7.78, 1.77, 6.58], "O66": [0.49, 2.41, 0.84], "O67": [7.75, 11.59, -0.01], "O68": [2.95, 11.38, 9.76], "Te69": [7.64, 4.63, 1.42], "Te70": [2.31, 5.66, 8.07], "Te72": [4.56, 9.52, 6.23], "Te73": [6.45, 0.71, 5.89], "Te74": [9.14, 10.61, -0.82], "Te75": [-0.25, 5.9, 0.07], "Te76": [0.54, 11.65, -0.65], "Te77": [11.22, 6.3, 3.94], "Te78": [8.14, 4.38, 5.08], "Te80": [8.98, 8.16, 1.86], "Te81": [6.05, 6.01, 7.24], "Te85": [10.71, 6.99, 8.18], "Te86": [2.15, 3.12, 0.31], "Te87": [6.6, 3.3, 9.45], "Te88": [10.31, 3.07, 9.26], "Te91": [10.0, 1.82, 5.82], "Te92": [3.85, 7.33, 0.41], "Te93": [7.43, 7.72, 9.88], "Te95": [1.08, 8.39, 2.0], "Te96": [6.33, 12.12, 10.14], "Te98": [0.19, 2.23, 2.83], "Te99": [0.99, 8.96, 5.45], "Ti102": [10.69, 10.73, 7.69]}}, {"charge": "−1", "unpaired_electrons": 1, "carriers": "on or beside the defect", "formation_energy_in_r2scan_ev": -3.86, "correction_included_in_hse06_ev": 0.13, "bonds_of_the_added_Ti": "O at 1.89, O at 1.99, O at 2.02, O at 2.13, O at 2.24, O at 2.42 Å", "atoms_with_most_spin": [{"atom": "Ti102", "spin": 0.89}], "unpaired_electrons_tried_in_either_method": [1], "starts": {"HSE06": 1, "r²SCAN": 22}, "largest_force_ev_per_angstrom": 0.02, "relaxed_positions_of_atoms_that_moved_over_0.15_angstrom": {"O1": [3.15, 4.96, 6.45], "O3": [11.03, 4.17, 8.69], "O5": [5.71, 3.94, 6.86], "O6": [0.43, 11.35, 8.93], "O7": [6.57, 4.05, 11.18], "O8": [8.93, 2.61, 3.82], "O9": [8.77, 12.21, 3.69], "O10": [1.27, 6.95, 0.63], "O11": [7.83, 5.58, 6.59], "O12": [10.44, 7.95, 3.86], "O13": [7.67, 9.55, 9.38], "O14": [1.62, 4.51, 10.86], "O15": [10.92, 9.18, 7.96], "O16": [8.96, 3.3, 1.16], "O17": [8.87, -0.63, 9.06], "O18": [-0.04, 1.69, 4.9], "O19": [8.54, 6.02, 0.57], "O22": [9.14, 5.55, 4.12], "O23": [3.51, 6.92, 8.42], "O25": [10.03, -0.19, 0.21], "O26": [1.57, 9.54, 3.83], "O27": [10.56, 8.01, 0.78], "O30": [6.74, 2.43, 2.16], "O32": [2.99, 8.35, 1.81], "O33": [6.41, 5.33, 8.97], "O36": [8.41, 3.42, 9.0], "O37": [-0.14, -1.43, 6.21], "O40": [9.47, 9.97, 2.17], "O41": [7.95, 8.82, 0.43], "O42": [9.22, 7.29, 9.46], "O43": [6.48, 10.21, 6.54], "O44": [9.57, 3.59, 6.05], "O46": [11.89, 7.12, 9.66], "O48": [1.23, 6.87, 3.32], "O55": [6.83, 7.67, 7.95], "O57": [1.23, 9.97, -0.25], "O58": [2.46, 9.2, 6.51], "O60": [10.35, 1.52, 7.63], "O61": [12.64, 7.04, 7.15], "O62": [11.07, 5.69, 2.18], "O63": [10.63, 1.33, 2.42], "O65": [7.76, 1.69, 6.48], "O67": [7.78, 11.59, 0.02], "Te69": [7.63, 4.64, 1.37], "Te70": [2.27, 5.64, 8.02], "Te73": [6.38, 0.65, 5.81], "Te74": [9.16, 10.64, -0.86], "Te75": [-0.22, 5.91, 0.03], "Te77": [11.18, 6.26, 3.94], "Te78": [8.1, 4.36, 5.11], "Te80": [9.0, 8.14, 1.82], "Te82": [7.91, 9.07, 6.2], "Te85": [10.78, 7.33, 8.13], "Te86": [2.14, 3.13, 0.32], "Te87": [6.58, 3.28, 9.43], "Te88": [10.21, 2.68, 9.2], "Te90": [8.65, 1.56, 2.22], "Te91": [9.89, 1.71, 5.66], "Te92": [3.86, 7.31, 0.43], "Te93": [7.45, 7.75, 9.88], "Te95": [1.11, 8.35, 2.1], "Te98": [0.16, 2.26, 2.85], "Te99": [0.9, 9.04, 5.53], "Ti102": [10.71, 11.28, 7.68]}}, {"charge": "−2", "unpaired_electrons": 0, "carriers": "on or beside the defect", "lowest_of_the_charges_tried_at_fermi_levels": "above 2.97 eV", "formation_energy_in_r2scan_ev": -1.78, "correction_included_in_hse06_ev": 0.31, "bonds_of_the_added_Ti": "O at 1.70, O at 1.94, O at 1.96, O at 1.98, O at 2.42, Te at 2.82 Å", "other_minima": [{"uncorrected_energy_over_this_in_hse06_ev": -0.37, "unpaired_electrons": 0, "carriers": "some trapped elsewhere in the film"}], "unpaired_electrons_tried_in_either_method": [0, 2], "starts": {"HSE06": 2, "r²SCAN": 19}, "largest_force_ev_per_angstrom": 0.031, "relaxed_positions_of_atoms_that_moved_over_0.15_angstrom": {"O1": [3.1, 4.9, 6.42], "O2": [4.11, 9.09, 10.82], "O3": [10.97, 4.59, 9.45], "O4": [5.41, 7.69, 1.34], "O5": [5.67, 3.93, 6.77], "O6": [0.29, 11.03, 9.04], "O7": [6.66, 4.05, 11.09], "O8": [9.02, 2.71, 3.71], "O9": [9.09, 12.25, 3.74], "O10": [1.25, 6.96, 0.78], "O11": [7.8, 5.51, 6.53], "O12": [10.31, 7.99, 3.93], "O13": [7.73, 9.47, 9.27], "O14": [1.78, 4.59, 10.86], "O15": [10.76, 8.94, 7.96], "O16": [8.99, 3.28, 1.05], "O17": [9.65, 0.83, 8.22], "O18": [0.26, 1.73, 4.94], "O20": [7.09, 1.51, 10.33], "O21": [8.88, 10.88, 6.89], "O22": [8.98, 5.59, 4.05], "O23": [3.54, 6.93, 8.35], "O25": [10.03, -0.29, 0.34], "O26": [1.42, 9.57, 4.02], "O27": [10.5, 7.94, 0.83], "O28": [4.03, 11.18, 5.52], "O29": [8.07, 9.79, 4.6], "O30": [6.74, 2.42, 2.08], "O31": [1.73, 1.86, 9.88], "O32": [2.93, 8.35, 1.99], "O33": [6.44, 5.28, 8.88], "O36": [8.59, 3.46, 8.99], "O37": [-0.47, -1.45, 6.38], "O38": [5.42, 12.25, 0.49], "O40": [9.23, 9.89, 2.19], "O41": [7.81, 8.66, 0.43], "O42": [9.11, 7.11, 9.5], "O43": [6.3, 10.27, 6.65], "O44": [9.79, 3.85, 5.88], "O45": [3.31, 2.85, 8.07], "O46": [11.86, 7.14, 9.8], "O48": [1.15, 6.87, 3.52], "O51": [4.28, 10.14, 8.21], "O57": [1.28, 10.04, -0.06], "O58": [2.29, 9.39, 6.7], "O60": [11.26, 2.72, 7.61], "O61": [12.62, 6.96, 7.24], "O62": [11.05, 5.66, 2.36], "O63": [10.73, 1.38, 2.32], "O64": [6.52, 7.8, 5.41], "O65": [7.82, 2.11, 6.39], "O67": [7.85, 11.5, -0.09], "Te69": [7.61, 4.53, 1.37], "Te70": [2.32, 5.61, 8.03], "Te71": [5.09, 1.89, 2.87], "Te72": [4.39, 9.59, 6.4], "Te74": [9.31, 10.55, -0.97], "Te75": [-0.16, 5.88, 0.08], "Te77": [10.96, 6.26, 4.1], "Te78": [8.11, 4.22, 5.05], "Te79": [9.66, 10.49, 3.9], "Te80": [8.87, 7.9, 1.74], "Te81": [6.05, 6.01, 7.15], "Te82": [7.88, 9.27, 6.52], "Te84": [2.84, 9.6, 9.54], "Te85": [10.73, 7.12, 8.25], "Te86": [2.24, 3.18, 0.29], "Te87": [6.74, 3.27, 9.33], "Te88": [10.42, 2.87, 9.35], "Te91": [10.38, 2.0, 6.05], "Te92": [3.79, 7.36, 0.56], "Te93": [7.37, 7.71, 9.86], "Te94": [6.04, 7.65, 3.59], "Te95": [1.05, 8.3, 2.3], "Te99": [0.75, 9.06, 5.74]}}]}